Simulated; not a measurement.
{"formula": "Na3TbDy2O6", "space_group": "C2/m", "property": "band gap", "method": {"name": "HSE06, without phonons or spin–orbit coupling", "program": "our DFT code", "known_error": "In our tests on crystals other than halides to which it gave 4 to 6 eV, HSE06 missed 14 measured band gaps by 0.4 eV on average, nearly always too narrow, and 28 edges of absorption by as much, either way."}, "notes": ["Real 4f levels can lie within the gap, and absorb light below it.", "The remaining notes are on the crystal's structure and ground state.", "Tb and Dy are calculated as trivalent, with their 4f electrons held in the core, so those moments and levels are left out. Their PAW files are pslibrary's, regenerated with an added f projector that was set by agreement with VASP."], "structure": {"cell": {"a": 5.904, "b": 10.226, "c": 5.841, "beta": 109.69}, "sites": [["Na", "2a", 0, 0, 0], ["Na", "4g", 0, 0.3327, 0], ["Tb", "2d", 0, 0.5, 0.5], ["Dy", "4h", 0, 0.1667, 0.5], ["O", "4i", 0.2361, 0, 0.7134], ["O", "8j", 0.2386, 0.3325, 0.7132]], "relaxed_in": "r²SCAN", "starting_structure": "a calculated one from the Alexandria database"}, "values": {"band_gap_eV": 5.82, "gap_type": "direct", "valence_top_at": "Γ", "conduction_bottom_at": "Γ", "least_direct_gap_eV": 5.82}, "ground_state": {"method": "r²SCAN", "program": "our DFT code", "energy_above_hull_meV_per_atom": 12, "band_gap_eV": 4.95, "magnetic_order_without_4f_moments": "none"}, "notes_on_the_results": {"notes": ["The remaining notes are on the crystal's structure and ground state.", "Tb's filled 4f level can really lie above the anions' bands, and narrow the gap greatly. Tb₂O₃'s measured optical gap is 3.8 eV (quoted by Gillen et al., arXiv:1208.0503), while in our test HSE06 gave 5.1 with Tb's 4f shell frozen."]}, "run_times": {"this_property": ["Our DFT code, HSE06 single point with band energies (12 atoms, 36 k-points, bands at 5 k-points): 75 s on 16 vCPUs (Intel Xeon)."]}}